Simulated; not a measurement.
{"formula": "CdGa2S4", "space_group": "I-4", "property": "Bader charges", "method": {"name": "r²SCAN, with Bader's analysis of the density", "program": "our DFT code", "known_error": "In our tests on over 100 crystals, our DFT code's and VASP's mean charges of an element differed by 0.01 e in the median, and by about 0.3 e at most, in perchlorates, where our DFT code's match a calculation with all the electrons."}, "notes": ["A Bader charge is not an oxidation state: in a salt it's usually smaller, and in an alloy it also counts how the atoms share the space.", "Our own script averages the atoms' charges, and gives any maximum of the density on a bond between two like atoms of a non-metal or metalloid to those atoms.", "The remaining notes are on the crystal's structure and ground state.", "The gap in r²SCAN is typically 20 to 30% too narrow, by our tests."], "caution": "The crystal's structure or ground state is in some doubt; see the notes after the results.", "structure": {"cell": {"a": 5.6, "c": 10.198}, "sites": [["Cd", "2a", 0, 0, 0], ["Ga", "2b", 0, 0, 0.5], ["Ga", "2c", 0, 0.5, 0.25], ["S", "8g", 0.2332, 0.2271, 0.6354]], "relaxed_in": "r²SCAN", "starting_structure": "a measured one from the Crystallography Open Database"}, "values": {"mean_charges_e": {"Cd": 0.95, "Ga": 1.32, "S": -0.9}, "mean_basin_volumes_Å3": {"Cd": 20.0, "Ga": 12.5, "S": 28.7}}, "ground_state": {"method": "r²SCAN", "program": "our DFT code", "energy_above_hull_meV_per_atom": 0, "magnetic_order": "none"}, "notes_on_the_results": {"notes": ["The remaining notes are on the crystal's structure and ground state.", "Learned potentials relaxed some other structures of this formula and put them higher, and DFT didn't calculate them, so one may still be lower."]}, "run_times": {"this_property": ["Our DFT code, r²SCAN single point with Bader charges (7 atoms, 245 k-points): 12 s on 4 vCPUs (AMD EPYC)."]}}